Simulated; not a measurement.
{"formula": "PbSnTeO6", "space_group": "P-31c", "property": "band gap", "method": {"name": "HSE06, without phonons or spin–orbit coupling, but for the values that name the coupling", "program": "dft", "known_error": "In our tests on 31 oxides and halides of Zn, Cd, Ga, In, Ge, Sn or Sb, HSE06's gap was nearly always narrower than the measured one, by 0.55 eV on average."}, "notes": ["HSE06's band edges were sought on its k-mesh, at points where the ground state's bands lie at or near their edges, and where its own levels pointed to a narrower gap. So a place that symmetry doesn't fix is usually taken from those bands, and is only rough.", "The change that spin–orbit coupling makes to the gap is from HSE06 made self-consistent with it.", "Coordinates of k are in the reciprocal axes of the conventional cell."], "structure": {"cell": {"a": 5.348, "c": 10.741}, "sites": [["Pb", "2b", 0, 0, 0], ["Sn", "2c", "1/3", "2/3", 0.25], ["Te", "2d", "2/3", "1/3", 0.25], ["O", "12i", 0.0184, 0.3869, 0.6477]], "relaxed_in": "r²SCAN", "starting_structure": "a calculated one from the Alexandria database"}, "values": {"band_gap_eV": 3.24, "gap_type": "indirect", "valence_top_at": "near k = (0.33, 0.33, 0.33)", "conduction_bottom_at": "Γ", "least_direct_gap_eV": 3.64, "least_direct_gap_at": "Γ", "band_gap_with_spin_orbit_eV": 3.12, "least_direct_gap_with_spin_orbit_eV": 3.52}, "ground_state": {"method": "r²SCAN", "program": "dft", "energy_above_hull_meV_per_atom": 0, "band_gap_eV": 2.5, "band_gap_with_spin_orbit_eV": 2.39, "magnetic_order": "none"}, "run_times": {"this_property": ["HSE06 single point with band energies, 2 runs (18 atoms): 11 s (18 k-points, bands at 1 k-point) and 59 s (48 k-points, bands at 2 k-points) on 16 vCPUs (AMD EPYC).", "HSE06+SOC single point with band energies (18 atoms, 18 k-points, bands at 1 k-point): 1.9 min on 32 vCPUs (AMD EPYC).", "Together these used 79 vCPU-minutes."]}}